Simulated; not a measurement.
{"formula": "Ag4Br5F2", "space_group": "C2/m", "property": "electric field gradients and quadrupole couplings", "method": {"name": "r²SCAN+rVV10", "program": "dft", "known_error": "In our tests on 74 crystals, none a known magnet or with a U, 83 quadrupole couplings lay typically 10% from the measured ones, but small ones can be far off, and in four salts with nearly degenerate d orbitals Fe's Mössbauer splittings were mostly 1.6 to 3 times too large."}, "notes": ["The gradients are for atoms at rest. Vzz is the tensor's principal value of largest size. A coupling is the size of eQVzz/h, for the isotope's tabulated quadrupole moment Q (Stone, IAEA, INDC(NDS)-0833, 2021). A site's number counts its element's sites in the structure's order.", "The gradients are those of the magnetic state, whose order, uneven filling of the orbitals or slight distortion can give a site a gradient or an asymmetry that the structure's symmetry forbids. Where it makes a site's atoms differ, the largest is given. An NQR line leaves out the hyperfine field of that order, which would split it.", "The remaining notes are on the crystal's structure and ground state.", "Without a U, r²SCAN+rVV10 can turn an insulating oxide or halide with moments into a metal.", "r²SCAN+rVV10 can give a metal moments that are too large, or that the real one lacks, and can choose the wrong order."], "caution": "Some of these results are doubtful; see the notes after them.", "structure": {"cell": {"a": 13.011, "b": 3.721, "c": 10.584, "beta": 97.35}, "sites": [["Ag", "4i", 0.2082, 0, 0.661], ["Ag", "4i", 0.3669, 0, 0.0567], ["Br", "2a", 0, 0, 0], ["Br", "4i", 0.155, 0, 0.35], ["Br", "4i", 0.431, 0, 0.3342], ["F", "4i", 0.2224, 0, 0.8949]], "relaxed_in": "r²SCAN+rVV10", "starting_structure": "a calculated one from the Alexandria database"}, "values": {"sites": {"Ag1": {"Vzz_1e21_V_per_m2": -6.83, "asymmetry": 0.05}, "Ag2": {"Vzz_1e21_V_per_m2": -6.97, "asymmetry": 0.85}, "Br1": {"Vzz_1e21_V_per_m2": -42.2, "asymmetry": 0.43, "Vzz_axis": "at 89° to its shortest bond (to Ag)", "isotope": "79Br", "quadrupole_coupling_size_MHz": 315, "highest_NQR_line_MHz": 162}, "Br2": {"Vzz_1e21_V_per_m2": -31.1, "asymmetry": 0.08, "Vzz_axis": "at 89° to its shortest bond (to Ag)", "isotope": "79Br", "quadrupole_coupling_size_MHz": 232, "highest_NQR_line_MHz": 116}, "Br3": {"Vzz_1e21_V_per_m2": -25.9, "asymmetry": 0.17, "Vzz_axis": "at 89° to its shortest bond (to Ag)", "isotope": "79Br", "quadrupole_coupling_size_MHz": 193, "highest_NQR_line_MHz": 97.2}, "F": {"Vzz_1e21_V_per_m2": 3.59, "asymmetry": 0.32}}}, "ground_state": {"method": "r²SCAN+rVV10", "program": "dft", "energy_above_hull_meV_per_atom": 8, "magnetic_order": "antiferromagnetic"}, "notes_on_the_results": {"notes": ["By Löwdin's projections, Br1's p orbital along the axis of Vzz holds 1.99 electrons, and the two across it 1.68 each on average; Br2's p orbital along the axis of Vzz holds 1.96 electrons, and the two across it 1.70 each on average; Br3's p orbital along the axis of Vzz holds 1.92 electrons, and the two across it 1.71 each on average. These counts move charge from anions to cations, so they compare only between sites with like neighbours, and to about 0.03 electron. In our tests such counts followed large changes of a gradient, but not always those of about 10%.", "At Ag1, Ag2 and F, a coarser mesh of k-points may change the gradient by up to a quarter, or by 0.04 × 10²¹ V/m² where it is small.", "Where the asymmetry is near 1, Vzz's sign and axis say little.", "The remaining notes are on the crystal's structure and ground state.", "The crystal's relaxation began in space group P-1 with 11 atoms in the primitive cell, and ended within 0.03 Å of the higher symmetry of space group C2/m."]}, "run_times": {"this_property": ["r²SCAN+rVV10 single point with electric field gradients, 2 runs (22 atoms, spin-polarised): 2.3 min (220 k-points) and 5.1 min (450 k-points) on 16 vCPUs (Intel Xeon).", "r²SCAN+rVV10 single point (22 atoms, 208 k-points, spin-polarised): 2.6 min on 16 vCPUs (Intel Xeon).", "Together these used 2.7 vCPU-hours."]}}